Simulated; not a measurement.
{"subject": "Diffusion of one Ru adatom on Au(111) under 3% of biaxial tension", "series": ["Adatoms on Au(111) under 3% of biaxial tension, in which the adatom changes", "Ru adatoms on Au(111), under strain, in which the biaxial strain changes"], "substrate": "The cell has Au₆₄ and one adatom, in 11.95 × 11.95 Å at 60°, and is 22.6 Å high. It was cut from the fcc crystal (a = 4.101 Å in r²SCAN+rVV10), with close-packed rows along x, and its lowest 32 atoms are held. The clean slab was relaxed in each semilocal method, also from one random shake, which found nothing lower by over 0.02 eV. No other reconstruction was tried, whatever the real face does.", "method": {"r²SCAN+rVV10": "Plane-wave PAW in the DFT code, with a cutoff of 450 eV (the middle of a smooth one), 3 × 3 k-points centred on Γ, Gaussian smearing of 0.15 eV extrapolated to zero, and a dipole correction. Spin is collinear, with a free moment. Each site and saddle is converged to 0.03 eV/Å on DFT's own forces, and each saddle's DFT curvature along its path is negative or nearly zero, unless a doubt says otherwise. Forces had an SCF tolerance of 1e-6 eV an atom, which is looser than the default. Each energy had the default, and the program's search for lower electronic states.", "PBEsol": "Converged in the same way at its own lattice constant (-0.4%), with a cutoff of 420 eV. Its points began at r²SCAN+rVV10's, and it had no search of its own for other sites or paths.", "RPBE": "Converged in the same way at its own lattice constant (+2.4%), with a cutoff of 420 eV. Its points began at r²SCAN+rVV10's, and it had no search of its own for other sites or paths.", "search": "The learned potential PET-MAD-S v1.6.0 and then PET-OMat-S v1.0.0, corrected to this case's 27 r²SCAN+rVV10 points, proposed the structures. From 6 unlike places it found 2 sites and traced 2 paths between sites, and 4 exchanges with one surface atom, of which DFT followed the lowest if it came within about 0.6 eV of the hops. Every energy here is DFT's, but which sites a saddle joins, and the stability of each point in other directions, rest on that corrected potential.", "left_out": "The energies have no zero-point or thermal part, and no spin–orbit coupling. The cell is neutral, and the surface has no defects but those named."}, "known_errors": ["No measurement on a strained, capped, alloyed or partly covered metal was compared. Against 87 measured barriers on flat faces, mostly of metals, r²SCAN+rVV10's median error is 26% (0.08 eV), more often too high than too low, which misses our mark of 20%. Between cases that share an adatom or a substrate and differ by over 0.1 eV, it has the right order in 169 of 186 pairs, with a mean error of 47% of the mean difference. The measurements have errors too, and those of different laboratories sometimes differ severalfold. On the 67 that all three have, the median errors are 25% in r²SCAN+rVV10, 26% in PBEsol and 19% in RPBE.", "Against 26 measured adsorption energies of metal atoms, nearly all on metals, r²SCAN+rVV10's median error is 26% (0.53 eV; always guessing the measured median gives 15%), and it binds too strongly in 21. That misses our mark of 10%.", "A harder search from other starts, begun on another potential, was made for 24 random cases of this sort. It changed none of 31 barriers by over 0.03 eV, and 2 more had a value in only one of the searches. Rearranged structures are only met by chance, and it met one over 0.1 eV below the usual search's lowest in 1 of those cases. In one its lowest site was 1.6 eV (20%) higher.", "In 15 random cases on flat metals, two more layers with a finer k-mesh and more vacuum changed barriers by a mean of 0.01 eV (2% of their mean size) and at most 0.03 eV, and adsorption energies by a mean of 0.04 eV (1% or less of their mean size) and at most 0.14 eV. In 1 case the larger cell gave no barrier. In one more the two cells' lowest sites were unlike structures, 2.8 eV apart.", "In 11 random cases on flat metals, a wider cell changed barriers by a mean of 0.01 eV (3% of their mean size) and at most 0.07 eV, and adsorption energies by a mean of 0.04 eV (1% of their mean size) and at most 0.11 eV. In one more the two cells' lowest sites were unlike structures, 1.1 eV apart."], "meanings": "An adsorption energy is from the clean slab and the free atom, and is negative where the atom binds. A barrier for hopping is the highest saddle on the lowest route that was found from the adatom's lowest site to a copy of it, less that site's energy. A structure counts as rearranged, and not as a site, if an atom of the slab has left its place, or if the adatom lies over 2 Å below where it would touch the slab from above (by covalent radii). In an exchange the adatom takes a surface atom's place, and that atom becomes the adatom. Its barrier also counts from the lowest site.", "doubts": ["Some of these results are doubtful; see the notes after them."], "energies_eV": {"barrier for hopping, in the easiest direction": {"r²SCAN+rVV10": 0.114, "PBEsol": 0.121, "RPBE": 0.076}, "barrier for exchange with a surface atom": {"r²SCAN+rVV10": 0.386, "PBEsol": 0.28, "RPBE": 0.087}, "adsorption energy": {"r²SCAN+rVV10": -3.506, "PBEsol": -3.934, "RPBE": -2.785}, "adsorption energy in the rearranged structure": {"r²SCAN+rVV10": -4.306}}, "agreement_between_methods": ["The barrier for hopping spans 0.045 eV among these 3 methods, or 43% of their mean size.", "The adsorption energy spans 1.149 eV among these 3 methods, or 34% of their mean size.", "Of the easiest hop and exchange, the easiest hop is lower in r²SCAN+rVV10 and PBEsol, while the two lie within 0.02 eV in RPBE.", "They agree on the sign of each energy that more than one of them gives."], "rates_per_second": {"about": "At 25, 100, 250 and 400 °C, for crossing one copy of that saddle from the site that its barrier counts from, by transition-state theory with no tunnelling or recrossing. Every method takes r²SCAN+rVV10's prefactors, which treat the adatom alone, on a held slab, as a quantum harmonic oscillator. The prefactors haven't been checked against measurements, and an error of 0.1 eV in a barrier changes a rate 49-fold at 25 °C and 5.6-fold at 400 °C.", "hopping, in the easiest direction": {"prefactor": "2.7e12, 2.7e12, 2.7e12, 2.7e12 (from vibrations of 3.5, 3.5 and 4.3 THz at the site, and 4.3 and 4.5 THz across the saddle)", "note": "The barrier is under 3 kT from 25 °C in RPBE, and from 250 °C in r²SCAN+rVV10 and PBEsol. The motion is then no longer by separate hops, and the rate is only a scale.", "r²SCAN+rVV10": "3.2e10, 7.8e10, 2.2e11, 3.8e11", "PBEsol": "2.4e10, 6.3e10, 1.8e11, 3.4e11", "RPBE": "1.4e11, 2.5e11, 5.0e11, 7.3e11", "fastest_over_slowest": "5.8, 4.1, 2.7, 2.2"}, "exchange with a surface atom": {"prefactor": "2.7e12, 2.7e12, 2.7e12, 2.7e12 (assumed to be that for hopping in the easiest direction, so these rates may be tenfold off or more)", "note": "The barrier is under 3 kT from 100 °C in RPBE. The motion is then no longer by separate hops, and the rate is only a scale.", "r²SCAN+rVV10": "8.1e5, 1.7e7, 5.2e8, 3.5e9", "PBEsol": "5.0e7, 4.5e8, 5.4e9, 2.2e10", "RPBE": "9.2e10, 1.8e11, 3.9e11, 6.0e11", "fastest_over_slowest": "1.1e5, 1.1e4, 7.6e2, 1.7e2"}}, "routes_in_r²SCAN+rVV10": {"barrier for hopping, in the easiest direction": "Routes of this height span the whole plane. On the corrected potential one of them has 2 moves, of 1.7 and 1.7 Å, and advances by (3.0, 0.0) Å.", "barrier for exchange with a surface atom": "On the corrected potential the Au atom that is pushed out ends 3.3 Å from where the adatom was."}, "sites_and_saddles_in_r²SCAN+rVV10": {"lowest site": {"place": "an fcc hollow (above no atom of the second layer)", "nearest_neighbours_A": "3 Au at 2.59", "height_over_the_clean_slab's_outermost_atom_A": 1.67, "most_displaced_atom_of_the_slab": "Au, by 0.28 Å", "adatom's_Bader_charge_e": 0.46, "adatom's_Hirshfeld_moment_muB": 2.81, "cell's_moment_muB": 2.96, "change_in_the_work_function_eV": -0.41, "atoms_around_the_adatom_A": "Ru 0.00 0.00 0.00; Au 0.00 2.00 -1.64; Au 1.73 -1.00 -1.64; Au -1.73 -1.00 -1.64; Au -2.98 1.72 -1.66; Au 2.99 1.72 -1.66; Au 0.00 -3.45 -1.66"}, "saddle of the hop": {"energy_over_the_lowest_site_eV": 0.114, "place": "0.3 Å from a bridge", "nearest_neighbours_A": "2 Au at 2.55, 1 Au at 2.74", "height_over_the_clean_slab's_outermost_atom_A": 1.66, "most_displaced_atom_of_the_slab": "Au, by 0.40 Å", "adatom's_Bader_charge_e": 0.45, "adatom's_Hirshfeld_moment_muB": 2.78, "cell's_moment_muB": 2.85, "change_in_the_work_function_eV": -0.37, "adatom's_rough_share_of_the_motion_along_the_path": 0.6, "atoms_around_the_adatom_A": "Ru 0.00 0.00 0.00; Au 1.26 1.45 -1.68; Au -0.63 -1.81 -1.68; Au -1.98 1.14 -1.52; Au 2.31 -1.33 -1.52; Au -0.46 0.27 -3.85; Au -3.54 -1.45 -1.65; Au -0.51 3.79 -1.65"}, "saddle of the exchange": {"energy_over_the_lowest_site_eV": 0.386, "nearest_neighbours_A": "1 Au at 2.51, 1 Au at 2.52, 1 Au at 2.53, 1 Au at 2.77", "height_over_the_clean_slab's_outermost_atom_A": 0.67, "most_displaced_atom_of_the_slab": "Au, by 0.93 Å, with its neighbours 1 Ru at 2.51, 1 Au at 2.60, 1 Au at 2.63, 1 Au at 2.79, 2 Au at 2.87 Å", "adatom's_Bader_charge_e": 0.5, "adatom's_Hirshfeld_moment_muB": 2.33, "cell's_moment_muB": 2.36, "change_in_the_work_function_eV": -0.02, "adatom's_rough_share_of_the_motion_along_the_path": 0.29, "atoms_around_the_adatom_A": "Ru 0.00 0.00 0.00; Au -2.07 1.30 -0.56; Au 0.24 -2.44 -0.56; Au 2.21 1.11 -0.54; Au 0.16 -0.06 -2.77; Au -2.46 -1.68 -0.60; Au 0.17 3.10 -0.61; Au 3.10 -1.54 -0.59; Au -2.79 -0.09 -2.96; Au -1.33 2.51 -2.96; Au -1.29 -2.66 -2.98"}, "end of the exchange": {"energy_over_the_lowest_site_eV": -0.8, "nearest_neighbours_A": "1 Au at 2.61, 1 Au at 2.71, 1 Au at 2.79, 1 Au at 2.80, 1 Au at 2.83, 1 Au at 2.84, 2 Au at 2.92", "height_over_the_clean_slab's_outermost_atom_A": -0.1, "most_displaced_atom_of_the_slab": "Au, by 2.43 Å, with its neighbours 1 Ru at 2.61, 2 Au at 2.69 Å", "place": "in the place of the atom that it pushed out", "adatom's_Bader_charge_e": 0.49, "adatom's_Hirshfeld_moment_muB": 2.04, "cell's_moment_muB": 2.26, "change_in_the_work_function_eV": -0.11, "atoms_around_the_adatom_A": "Ru 0.00 0.00 0.00; Au -0.02 -1.77 1.92; Au -0.01 1.57 -2.21; Au 1.46 -1.04 -2.14; Au -1.47 -1.04 -2.14; Au 1.47 2.42 0.12; Au -1.48 2.42 0.12; Au 2.91 -0.13 0.12; Au -2.91 -0.13 0.12; Au 1.66 -2.85 0.12; Au -1.69 -2.87 0.12; Au 2.98 1.56 -2.18; Au -2.99 1.56 -2.18; Au -0.01 -3.60 -2.14"}, "other site 1": {"energy_over_the_lowest_site_eV": 0.062, "place": "an hcp hollow (above an atom of the second layer)", "nearest_neighbours_A": "3 Au at 2.58", "height_over_the_clean_slab's_outermost_atom_A": 1.6, "most_displaced_atom_of_the_slab": "Au, by 0.33 Å", "adatom's_Bader_charge_e": 0.46, "adatom's_Hirshfeld_moment_muB": 2.79, "cell's_moment_muB": 2.91, "change_in_the_work_function_eV": -0.36, "atoms_around_the_adatom_A": "Ru 0.00 0.00 0.00; Au 0.00 -2.05 -1.56; Au 1.78 1.03 -1.56; Au -1.78 1.03 -1.56; Au 0.00 0.00 -3.75; Au 2.99 -1.73 -1.58; Au 0.00 3.45 -1.58; Au -2.99 -1.73 -1.58"}}, "clean_surface": {"work_function_eV": {"r²SCAN+rVV10": 5.1, "PBEsol": 5.15, "RPBE": 4.85}, "top_layer's_d_band_centre_from_the_Fermi_level_eV": {"r²SCAN+rVV10": {"Au": -3.59}}}, "free_atom": {"moment_muB": {"r²SCAN+rVV10": 4.0, "PBEsol": 4.0, "RPBE": 4.0}}, "notes_on_the_results": {"doubts": ["The search met a structure in which the atom has gone beneath the surface, or displaced or reacted with its atoms, and which is 0.80 eV lower in r²SCAN+rVV10. So any barriers are those of a metastable adatom. In r²SCAN+rVV10 that structure is the exchange's end.", "At the saddle of the exchange an atom far from the adatom has moved by 0.4 Å, so its energy probably depends on the cell's size."]}, "run_times": ["r²SCAN+rVV10 relaxation of a bulk metal in the DFT code (1 atoms): 8 s on 8 vCPUs (AMD EPYC).", "r²SCAN+rVV10 relaxation of a clean slab (64 atoms): 360 s on 16 vCPUs (AMD EPYC).", "search for sites and paths on the learned potential PET-MAD-S v1.6.0 (65 atoms): 223 s on 8 vCPUs (AMD EPYC).", "r²SCAN+rVV10 single points that steer the search in the DFT code, 8 runs (65 atoms): 12 to 25 s each on one H100.", "search for sites and paths on the learned potential PET-OMat-S v1.0.0, corrected to the DFT points so far, 4 runs (65 atoms): 96 to 204 s each on 8 vCPUs (AMD EPYC, Intel Xeon).", "r²SCAN+rVV10 points that settle a minimum, and its search for lower states, in the DFT code, 3 runs (65 atoms): 34 to 35 s each on one H100.", "r²SCAN+rVV10 points that settle a saddle, and its search for lower states, in the DFT code, 3 runs (65 atoms): 44 to 54 s each on one H100.", "r²SCAN+rVV10 single point of a clean slab, with the search for lower states, in the DFT code (64 atoms): 600 s on 16 vCPUs (Intel Xeon 6975P-C).", "r²SCAN+rVV10 states of a free atom in the DFT code (1 atoms): 40 s on 8 vCPUs (AMD EPYC).", "r²SCAN+rVV10 single points for the adatom's vibrations in the DFT code, 2 runs (65 atoms): 37 to 44 s each on one H100.", "PBEsol relaxation of a bulk metal in the DFT code (1 atoms): 7 s on 8 vCPUs (AMD EPYC).", "PBEsol relaxation of a clean slab, 2 runs (64 atoms): 19 to 255 s each on 16 vCPUs (AMD EPYC).", "PBEsol single point of a clean slab, with the search for lower states, in the DFT code (64 atoms): 622 s on 16 vCPUs (Intel Xeon).", "PBEsol states of a free atom in the DFT code (1 atoms): 14 s on 8 vCPUs (AMD EPYC).", "PBEsol points that settle a minimum, and its search for lower states, in the DFT code, 2 runs (65 atoms): 35 s each on one H100.", "PBEsol points that settle a saddle, and its search for lower states, in the DFT code, 2 runs (65 atoms): 33 to 49 s each on one H100.", "RPBE relaxation of a bulk metal in the DFT code (1 atoms): 7 s on 8 vCPUs (AMD EPYC).", "RPBE relaxation of a clean slab, 2 runs (64 atoms): 25 to 444 s each on 16 vCPUs (AMD EPYC, Intel Xeon).", "RPBE single point of a clean slab, with the search for lower states, in the DFT code (64 atoms): 649 s on 16 vCPUs (Intel Xeon).", "RPBE states of a free atom in the DFT code (1 atoms): 16 s on 8 vCPUs (AMD EPYC).", "RPBE points that settle a minimum, and its search for lower states, in the DFT code, 2 runs (65 atoms): 33 to 40 s each on one H100.", "RPBE points that settle a saddle, and its search for lower states, in the DFT code, 2 runs (65 atoms): 42 to 46 s each on one H100."]}